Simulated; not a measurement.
{"property": "hyperfine couplings of a paramagnetic defect, as ESR and ENDOR would see them", "host": "diamond", "formula": "C", "defect": "Be on a site of C next to Sn on a site of C", "symbol": "Be_C–Sn_C", "charge": 1, "spin_S": "1/2", "method": "Every coupling is calculated by DFT, and not measured, in the plane-wave PAW program VASP 6.6.1 (a patched build), with the tensors as in Szász, Hornos, Marsman and Gali (Phys. Rev. B 88, 075202). Each is under its method's name: the screened hybrid HSE06; DD-PBE0, an unscreened hybrid with a share of 1/ε∞ = 0.173 of exact exchange (with ε∞ from r²SCAN in our DFT code); the meta-GGA r²SCAN; or the GGA PBEsol. With less exact exchange a trapped carrier tends to spread further. The cell has 216 sites, on r²SCAN's lattice from our DFT code, with the Γ point alone, a cutoff of 400 eV and the PAW files Be_sv, C and Sn_d_GW. The starting structure and the spin came from an earlier search over sites, shapes and spins, in r²SCAN and HSE06 in our DFT code. That state was first relaxed more tightly in HSE06 in that program. HSE06 relaxed it at that spin, aiming at forces under 0.05 eV/Å. Each method was then made self-consistent at that one structure and spin, from HSE06's orbitals. The contact term includes VASP's perturbative term for the core's polarisation at C, which VASP finds with a GGA's potential in every method. It leaves out the frozen core's polarisation at Sn. The calculation is scalar-relativistic, with no spin–orbit coupling, and so has no g shift and no orbital term. It has no vibrations either. Nuclear spins, moments and abundances are from EasySpin's table, after Stone (IAEA INDC(NDS)-0658 and 0650).", "lab_check": "For nuclei other than transition-metal guests' own, the method passed its check against 73 measured couplings of 45 centres: HSE06's median error in a coupling's size was 7%, with 65 within 30%. DD-PBE0's was 7%, r²SCAN's 10% and PBEsol's 19%. HSE06's median error in 16 measured quadrupole couplings' sizes was 8%, and 58 of 71 centres had the point group of their source's model. Signs weren't checked, and many of the measured values were read from abstracts or from others' tables. Another 8 measured centres have no finished calculation.", "known_error": "In tests in HSE06 on a few centres, the largest coupling of the atom with the most spin changed by up to 7% in a cell twice as large (5 centres, in SiC, AlN, Si₃N₄ and HfO₂), by up to 3% with a higher cutoff and finer grids (9 centres), and by under 1% when relaxed further (10). In the first two of those tests, weaker couplings changed by up to 11% and 6%. All of those were at the Γ point. For five more centres in smaller cells of InGaZnO₄, In₂O₃ and ZnO, three of them at a mean-value point, the higher cutoff and finer grids changed none by over 4%. In narrower gaps the spin reaches further, and the errors are larger: for Se⁺ in Si, in PBEsol, 512 sites on a mesh changed the nearest Si's coupling by about 20%, and a weaker one by over a factor of two. Each PAW file was tested on a few small radicals or free ions, against all-electron X2C in PySCF in the same functional, with the coupling's operator by our own code. Each isotope below has VASP's error in a for the worst test with s-like spin, and for the worst with pure p or d spin, whose a comes from polarisation alone, where there was such a test. Those errors are percentages of the all-electron HSE06 value, and a positive one lies on the side away from zero. With p or d spin, much of r²SCAN's and PBEsol's difference from HSE06 in a is this error in the core's treatment, so b and the atoms' spins compare the functionals more fairly. The field gradients weren't tested in that way. Quadrupole couplings of B, Zn, Ga, Ge and In may be somewhat off. Searching 61 defects again, with three times the random moves, found a lower state at 7 of their 183 stable charges (4%).", "definitions": "Couplings are for H = S·A·I, with the state's whole spin S, and include the sign of the isotope's magnetic moment. The isotropic part a is the contact term. The axial part b is half of the dipolar principal value of largest size, so an axial tensor has a + 2b along its axis and a − b across it. At g = 2, 28.0 MHz splits a line by 1 mT. Vzz is the electric field gradient's principal value of largest size, and η is |Vxx − Vyy|/|Vzz|. In the methods other than HSE06, b and Vzz are from the principal values whose axes lie nearest to HSE06's. An atom's spin is the net spin, in electrons, of all the space that is nearer to it than to any other atom, so a vacancy's is shared among its neighbours. The parts by angular momentum are those within its PAW sphere, which misses much of a diffuse orbital and can take in some of a neighbour's. Places are in Å from the defect's middle. They and the axes are in the Cartesian frame of the primitive cell below. A small v is a vacancy.", "notes": ["The quadrupole coupling of Be may be somewhat too large, through its PAW file.", "In r²SCAN the a of Be is a little rough. ", "The energy changes little in HSE06 as the spin is shared otherwise among its atoms, so a real centre may share it otherwise, or show an average."], "structure_in_HSE06": {"in_words": "One Be lies between the sites, with 9 C at 1.68 to 2.16 Å and 1 Sn at 2.08 Å. One Sn lies 0.47 Å from a 4-fold site of C, with 6 C at 1.98 to 2.27 Å and 1 Be at 2.08 Å. A 4-fold site of C is empty, 1.01 Å from the Be and 1.07 Å from the Sn. Those two atoms are 2.08 Å apart.", "atoms_as_element_x_y_z_spin": ["Be 0.61 -0.59 0.59 0.02", "Sn -0.62 0.60 -0.60 0.02", "C 0.96 -0.98 -1.01 0.02", "C 0.96 1.01 0.98 0.02", "C -1.01 -0.97 0.97 0.10", "C 1.82 0.02 1.83 0.00", "C 1.82 -1.83 -0.02 0.00", "C -0.02 -1.82 1.82 0.01", "C -1.88 1.90 0.18 0.06", "C -1.88 -0.18 -1.91 0.06", "C 0.18 1.91 -1.91 0.26", "C 2.70 -0.90 0.90 0.00"]}, "spin_on_all_atoms_by_element": {"HSE06": {"Be": 0.02, "C": 0.96, "Sn": 0.02}, "DD-PBE0": {"Be": 0.02, "C": 0.96, "Sn": 0.02}, "r²SCAN": {"Be": 0.02, "C": 0.96, "Sn": 0.02}, "PBEsol": {"Be": 0.02, "C": 0.95, "Sn": 0.03}}, "isotopes": {"¹¹⁹Sn": {"I": "1/2", "γ/2π_MHz/T": -15.966, "natural_abundance_percent": 8.59, "tests_on_radicals": {"with s-like spin": {"all_electron_a_in_HSE06_MHz": -4108, "VASP's_error_percent": {"HSE06": -2, "r²SCAN": -3, "PBEsol": 4}}, "with pure p spin": {"all_electron_a_in_HSE06_MHz": -1134, "VASP's_error_percent": {"HSE06": -9, "r²SCAN": -22, "PBEsol": 8}}, "VASP's_error_in_b_in_HSE06_percent": 0}}, "⁹Be": {"I": "3/2", "γ/2π_MHz/T": -5.983, "Q_barn": 0.0529, "natural_abundance_percent": 100.0, "tests_on_radicals": {"with s-like spin": {"all_electron_a_in_HSE06_MHz": -180, "VASP's_error_percent": {"HSE06": 0, "r²SCAN": -8, "PBEsol": 1}}, "VASP's_error_in_b_in_HSE06_percent": -4}}, "¹³C": {"I": "1/2", "γ/2π_MHz/T": 10.708, "natural_abundance_percent": 1.07, "tests_on_radicals": {"with s-like spin": {"all_electron_a_in_HSE06_MHz": 288, "VASP's_error_percent": {"HSE06": 1, "r²SCAN": 9, "PBEsol": 5}}, "with pure p spin": {"all_electron_a_in_HSE06_MHz": 83.2, "VASP's_error_percent": {"HSE06": 5, "r²SCAN": 40, "PBEsol": 19}}, "VASP's_error_in_b_in_HSE06_percent": 3}}}, "about_the_shells": "No symmetry was imposed on the runs. The approximate point group has those of the crystal's operations that keep the nearby atoms within 0.07 Å (0.2 Å in a flexible network, if its bonds match), and the main spins and their couplings within 15%, in HSE06 or on a mesh if one was run. Spins and tensors are averaged over it, since the supercell and its k-point often have less symmetry than the defect. Where they split like nuclei by more than that, the group found is too low. A shell is the nuclei of one element that lie about as far from the defect's middle and whose principal values match within about 5% of the largest, by symmetry or by chance. Its values are their mean, and its place, neighbours and axis are those of one of them. Only the defect's own atoms, those with the most spin and the most strongly coupled are given, and none that lies nearly as close to the defect's image in the next cell. The values are for one frozen structure, whose spin can be gathered on fewer atoms than ESR finds. A real centre that hops or tunnels between like distortions shows their average, and one on another of the host's sites may differ.", "approximate_point_group": "Cs", "shells": [{"nucleus": "¹¹⁹Sn", "count": 1, "role": "the defect's own", "place_Å": "-0.62 0.60 -0.60", "from_the_nearest_atom_with_the_most_spin_Å": 2.01, "neighbours": "6 C at 1.98 to 2.27 Å and 1 Be at 2.08 Å", "spin_on_each_atom": {"HSE06": 0.02, "DD-PBE0": 0.022, "r²SCAN": 0.018, "PBEsol": 0.028}, "spin_in_its_sphere_in_HSE06": {"s": -0.015, "p": 0.017, "d": 0.072, "f": 0.006}, "isotropic_a_MHz": {"HSE06": 802, "DD-PBE0": 672, "r²SCAN": 670, "PBEsol": 317}, "axial_b_MHz": {"HSE06": -78.9, "DD-PBE0": -75.3, "r²SCAN": -64.3, "PBEsol": -67.1}, "principal_values_in_HSE06_MHz": [899, 863, 645], "axis_of_b_in_HSE06": "0.81 0.42 -0.42"}, {"nucleus": "⁹Be", "count": 1, "role": "the defect's own", "place_Å": "0.61 -0.59 0.59", "from_the_nearest_atom_with_the_most_spin_Å": 3.55, "neighbours": "6 C at 1.68 to 1.85 Å and 1 Sn at 2.08 Å", "spin_on_each_atom": {"HSE06": 0.021, "DD-PBE0": 0.022, "r²SCAN": 0.019, "PBEsol": 0.023}, "spin_in_its_sphere_in_HSE06": {"p": 0.019}, "isotropic_a_MHz": {"HSE06": 0.9, "DD-PBE0": 0.82, "r²SCAN": 1.13, "PBEsol": 0.7}, "axial_b_MHz": {"HSE06": -0.89, "DD-PBE0": -0.89, "r²SCAN": -0.8, "PBEsol": -0.84}, "principal_values_in_HSE06_MHz": [1.89, 1.69, -0.88], "axis_of_b_in_HSE06": "0.84 0.38 -0.38", "quadrupole_coupling_eQVzz/h_MHz": {"HSE06": 1.25, "DD-PBE0": 1.25, "r²SCAN": 1.2, "PBEsol": 1.23}, "η_in_HSE06": 0.54}, {"nucleus": "¹³C", "count": 1, "role": "the one with the most spin in HSE06", "place_Å": "0.18 1.91 -1.91", "neighbours": "3 C at 1.50 to 1.51 Å and 1 Sn at 2.01 Å", "spin_on_each_atom": {"HSE06": 0.264, "DD-PBE0": 0.246, "r²SCAN": 0.223, "PBEsol": 0.194}, "spin_in_its_sphere_in_HSE06": {"s": 0.011, "p": 0.174}, "isotropic_a_MHz": {"HSE06": 42.4, "DD-PBE0": 36.2, "r²SCAN": 47.0, "PBEsol": 21.9}, "core's_part_of_a_in_HSE06_MHz": -38.1, "axial_b_MHz": {"HSE06": 32.1, "DD-PBE0": 30.0, "r²SCAN": 28.0, "PBEsol": 23.5}, "principal_values_in_HSE06_MHz": [107, 10.4, 10.1], "axis_of_b_in_HSE06": "0.61 0.56 -0.56"}, {"nucleus": "¹³C", "count": 1, "place_Å": "-1.01 -0.97 0.97", "from_the_nearest_atom_with_the_most_spin_Å": 4.23, "neighbours": "3 C at 1.52 to 1.56 Å, 1 Be at 1.71 Å and 1 Sn at 2.25 Å", "spin_on_each_atom": {"HSE06": 0.097, "DD-PBE0": 0.096, "r²SCAN": 0.091, "PBEsol": 0.087}, "spin_in_its_sphere_in_HSE06": {"s": 0.006, "p": 0.068}, "isotropic_a_MHz": {"HSE06": 30.9, "DD-PBE0": 28.4, "r²SCAN": 31.5, "PBEsol": 21.7}, "core's_part_of_a_in_HSE06_MHz": -14.6, "axial_b_MHz": {"HSE06": 12.7, "DD-PBE0": 12.4, "r²SCAN": 12.0, "PBEsol": 11.1}, "principal_values_in_HSE06_MHz": [56.2, 18.4, 18.2], "axis_of_b_in_HSE06": "0.57 0.58 -0.58"}, {"nucleus": "¹³C", "count": 2, "place_Å": "-1.88 -0.18 -1.90", "from_the_nearest_atom_with_the_most_spin_Å": 2.93, "neighbours": "3 C at 1.50 to 1.52 Å and 1 Sn at 1.98 Å", "spin_on_each_atom": {"HSE06": 0.058, "DD-PBE0": 0.055, "r²SCAN": 0.051, "PBEsol": 0.047}, "spin_in_its_sphere_in_HSE06": {"s": 0.002, "p": 0.039}, "isotropic_a_MHz": {"HSE06": 7.99, "DD-PBE0": 6.67, "r²SCAN": 8.38, "PBEsol": 3.97}, "core's_part_of_a_in_HSE06_MHz": -8.49, "axial_b_MHz": {"HSE06": 7.45, "DD-PBE0": 7.09, "r²SCAN": 6.71, "PBEsol": 5.84}, "principal_values_in_HSE06_MHz": [22.9, 0.56, 0.5], "axis_of_b_in_HSE06": "0.72 0.60 0.34"}, {"nucleus": "¹³C", "count": 2, "place_Å": "1.82 3.59 -1.78", "from_the_nearest_atom_with_the_most_spin_Å": 2.36, "neighbours": "4 C at 1.53 to 1.55 Å", "spin_on_each_atom": {"HSE06": 0.029, "DD-PBE0": 0.028, "r²SCAN": 0.027, "PBEsol": 0.025}, "spin_in_its_sphere_in_HSE06": {"s": 0.002, "p": 0.021}, "isotropic_a_MHz": {"HSE06": 12.6, "DD-PBE0": 11.6, "r²SCAN": 13.0, "PBEsol": 8.95}, "core's_part_of_a_in_HSE06_MHz": -4.34, "axial_b_MHz": {"HSE06": 4.26, "DD-PBE0": 4.1, "r²SCAN": 4.07, "PBEsol": 3.58}, "principal_values_in_HSE06_MHz": [21.2, 8.44, 8.29], "axis_of_b_in_HSE06": "0.64 0.62 -0.45"}, {"nucleus": "¹³C", "count": 1, "place_Å": "0.02 3.57 -3.57", "from_the_nearest_atom_with_the_most_spin_Å": 2.36, "neighbours": "4 C at 1.53 to 1.55 Å", "spin_on_each_atom": {"HSE06": 0.026, "DD-PBE0": 0.025, "r²SCAN": 0.025, "PBEsol": 0.022}, "spin_in_its_sphere_in_HSE06": {"s": 0.002, "p": 0.019}, "isotropic_a_MHz": {"HSE06": 12.7, "DD-PBE0": 11.6, "r²SCAN": 13.4, "PBEsol": 8.99}, "core's_part_of_a_in_HSE06_MHz": -3.93, "axial_b_MHz": {"HSE06": 3.81, "DD-PBE0": 3.66, "r²SCAN": 3.65, "PBEsol": 3.17}, "principal_values_in_HSE06_MHz": [20.3, 9.02, 8.76], "axis_of_b_in_HSE06": "0.51 0.61 -0.61"}, {"nucleus": "¹³C", "count": 2, "place_Å": "0.95 2.71 -0.89", "from_the_nearest_atom_with_the_most_spin_Å": 1.51, "neighbours": "4 C at 1.51 to 1.56 Å", "spin_on_each_atom": {"HSE06": 0.011, "DD-PBE0": 0.012, "r²SCAN": 0.01, "PBEsol": 0.013}, "spin_in_its_sphere_in_HSE06": {"s": -0.001, "p": 0.006}, "isotropic_a_MHz": {"HSE06": -9.39, "DD-PBE0": -8.27, "r²SCAN": -7.54, "PBEsol": -5.37}, "core's_part_of_a_in_HSE06_MHz": -1.57, "axial_b_MHz": {"HSE06": 2.66, "DD-PBE0": 2.59, "r²SCAN": 2.57, "PBEsol": 2.32}, "principal_values_in_HSE06_MHz": [-12.5, -11.7, -4.07], "axis_of_b_in_HSE06": "0.77 0.63 -0.09"}], "agreement_between_methods": {"about": "Each is against HSE06. The overlap is 1 − Σ|s − s′|/Σ(|s| + |s′|) over all atoms, and is 1 where their spins are the same. The counts and the mean are over the shells above that have a principal value of 5 MHz or more in HSE06, and the mean is of the changes' sizes, in the principal value whose axis lies nearest to that of HSE06's largest.", "DD-PBE0": {"overlap_of_the_atoms'_spins": 0.97, "shells_with_the_same_sign_of_a": "7 of 7", "same_strongest_shell": true, "mean_change_in_the_largest_principal_value_percent": 9}, "r²SCAN": {"overlap_of_the_atoms'_spins": 0.92, "shells_with_the_same_sign_of_a": "7 of 7", "same_strongest_shell": true, "mean_change_in_the_largest_principal_value_percent": 6}, "PBEsol": {"overlap_of_the_atoms'_spins": 0.88, "shells_with_the_same_sign_of_a": "7 of 7", "same_strongest_shell": true, "mean_change_in_the_largest_principal_value_percent": 33}}, "host_crystal": {"space_group": "Fd-3m", "primitive_cell_Å": ["0.0000 1.7799 -1.7799", "-1.7799 -1.7799 0.0000", "0.0000 1.7799 1.7799"], "supercell_matrix": [[-3, 0, 3], [-3, 0, -3], [-3, -6, -3]], "nearest_image_Å": 10.7}, "run_times": ["a rough start in PBEsol or PBEsol+U, an HSE06 relaxation, and the couplings in HSE06 and then in the three other methods, in VASP (216 atoms): 9,387 s on 16 vCPUs (Intel Xeon)."]}